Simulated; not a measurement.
{"formula": "La2MgPd2", "space_group": "P4/mbm", "property": "orbital make-up of the electronic states", "method": {"name": "r²SCAN, with Löwdin's projections of the states", "program": "our DFT code", "known_error": "In our tests on 61 crystals, our DFT code and VASP agreed within 0.05 eV on a centre and 1 point on a share nine times in ten, but another choice of orbitals often changes a share by 10 to 60% of itself, and typically moves a centre by 0.1 eV, or by 0.3 for an early metal's d and 0.7 for a metal's p."}, "notes": ["Our DFT code projects the states on free atoms' orbitals, made orthogonal by Löwdin's method, and our own script averages over energy, so counts and shares are approximate.", "A shell's centre is the mean energy of the middle 80% of its filled states, over all its element's atoms, and its marks are the means around their 10% and 90% points. Its count includes its share of the bonds, so a formally empty shell has one too.", "Energies are from the Fermi level, and states are counted down to −12 eV, or −17 for La 5d. A shell may have gaps between its marks, so its centre is a mean and needn't be a level. Weight in a distant band can pull a mark far out, and the centre too.", "Densities of states are of both spins, and are converged to about 5%, except beside narrow peaks and in dips. Those at the Fermi level are averaged over about 0.1 eV, so beside a steep edge they take in its tail.", "The rest of the states lies in shells that aren't named, such as most elements' outer s, or in no orbital, as between the atoms. Most metals' empty p shells aren't projected on, so their neighbours' counts and shares take in part of that weight.", "The d shell of La is wide enough to take in part of the neighbours' states, so its weight in the filled states and at the Fermi level can be too high.", "The f shell of La is empty in the free atom, so its count is mixed in from other states, and its weight in the filled states and at the Fermi level depends much on the projection."], "structure": {"cell": {"a": 7.88, "c": 4.035}, "sites": [["La", "4g", 0.172, 0.672, 0], ["Mg", "2b", 0, 0, 0.5], ["Pd", "4h", 0.3692, 0.8692, 0.5]], "relaxed_in": "r²SCAN", "starting_structure": "a calculated one from the Open Quantum Materials Database"}, "values": {"filled_shells": {"La 5d": {"electrons_per_atom": 2.3, "centre_eV": -2.04, "lower_mark_eV": -4.1, "upper_mark_eV": -0.2}, "La 4f": {"electrons_per_atom": 0.2, "centre_eV": -2.1, "lower_mark_eV": -3.8, "upper_mark_eV": -0.2}, "Pd 4d": {"electrons_per_atom": 9.3, "centre_eV": -3.34, "lower_mark_eV": -4.0, "upper_mark_eV": -2.5}}, "states_at_the_fermi_level_per_eV_per_atom": 0.66, "mean_states_per_eV_per_atom_in_ranges_from_the_fermi_level": {"−1.5 to 0 eV": 0.52, "−0.3 to 0 eV": 0.65, "0 to 0.3 eV": 0.69, "0 to 1.5 eV": 0.85}, "shares_at_the_fermi_level_percent": {"La 5d": 63, "La 4f": 6, "Pd 4d": 6, "the rest": 25}, "states_at_the_fermi_level_per_eV_per_atom_of_its_element": {"La 5d": 1.03, "La 4f": 0.099, "Pd 4d": 0.095}}, "ground_state": {"method": "r²SCAN", "program": "our DFT code", "energy_above_hull_meV_per_atom": 0, "magnetic_order": "none"}, "notes_on_the_results": {"notes": ["Within 1.5 eV of the Fermi level the density of states, per eV and atom and averaged over about 0.1 eV, is highest (1.26) at the upper end of that range. Within 1.5 eV of the Fermi level it is lowest (0.21) at the lower end of that range."]}, "run_times": {"this_property": ["Our DFT code, r²SCAN single point with density of states (10 atoms, 225 k-points, 1,296-point k-mesh for the density of states): 22 s on 16 vCPUs (AMD EPYC)."]}}